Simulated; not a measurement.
{"material": "Pnnm Zr₂Se(010) on P2₁/m MoTe₂(001)", "family": "joints between two conductors", "design": {"substrate": "MoTe2 P2_1/m", "film": "Zr2Se", "fit": 1}, "method": "One abrupt interface between two stoichiometric slabs in vacuum, at 0 K, with the film strained to the substrate. Indices are on the axes of each space group's standard setting. Each crystal was relaxed beforehand in r²SCAN+rVV10 in VASP. The learned potential PET-MAD ranked its faces and endings, and with D3 chose the arrangement, and but for magnetic metals and some other magnets set the film's thinning and inner displacements and each slab's far face, which DFT holds as they are. r²SCAN+rVV10 in our DFT code (PAW, 480 eV, dipole correction) relaxed up to 6 Å on each side of the interface, and the same atoms of each slab alone, for up to three pairs of endings. The values are those of the pair with the highest work of separation less the cost of its two cuts, which is the potential's less what the bare slabs gain in DFT.", "check_against_measurements": {"summary": "The works were compared with published values for 30 pairs. The 6 pairs of solid elements, whose values rest on estimated surface energies, were 0.27 J/m² off (root mean square), but the 24 of a metal on a carbide, nitride or boride, mostly measured as liquid drops and then raised by 28% (the median by which the solid metals' calculated surface energies exceed their liquids' measured surface tensions), were 1.3 J/m² too high on average, and their differences hardly beat predicting none (1.15 against 1.26 J/m²). The work functions of 41 faces, nearly all of elements, were 0.31 eV off, and 0.11 eV too low on average. Works between other compounds, and the distance, are unchecked. About a fifth of the library was added after this comparison: most of its magnets, ordered alloys and semimetals, every crystal of over 24 atoms, and those with Pr, Nd or a noble gas.", "properties": {"work of separation": {"bar": "missed, with an error in a change of 1.18 J/m², against a bar of 0.45 and 1.44 for predicting no change", "least_change_taken_as_resolved": "1.45 J/m²"}, "contact potential": {"bar": "missed, with an error in a change of 0.41 eV, against a bar of 0.30 and 0.82 for predicting no change", "least_change_taken_as_resolved": "0.45 eV"}}}, "warnings": ["Only those faces of Zr₂Se that have small cells were tried, so it may have one of lower energy.", "Nothing tests whether the two crystals would react, or whether this interface could be grown. Other faces, endings or oxygen contents can give very different values."], "caution": "Some of these results are doubtful; see the notes after them.", "substrate": {"formula": "MoTe2", "space_group": "P2_1/m", "lattice_lengths_A": [6.331, 3.497, 14.167], "face": "(001)", "cells_in_the_ending": 1, "outer_planes_before_relaxing": "Te, Te at 0.6 Å, Mo₂ at 2.1 Å", "bare_work_function_eV": 4.77}, "film": {"formula": "Zr2Se", "space_group": "Pnnm", "lattice_lengths_A": [12.661, 15.819, 3.618], "face": "(010)", "cells_in_the_ending": 1, "outer_planes_before_relaxing": "ZrSe, Zr₂ at 0.7 Å, ZrSe at 1.4 Å, Se at 2.3 Å", "note": "The lattice lengths are the unstrained crystal's, and the bare levels the strained film's.", "bare_work_function_eV": 3.84}, "fit": "1 cell of Zr₂Se(010) on 2 of MoTe₂(001), with [001] along [010], in 44.3 Å² and 60 atoms; the film is strained by +0.0% and −3.3% in the plane and +1.8% along its normal", "values": {"work_of_separation_J_per_m2": 1.54, "shortest_distance_across_A": 2.91, "contact_potential_eV": -0.93}, "standard_errors": {"contact_potential_eV": 0.01}, "definitions": {"work_of_separation_J_per_m2": "The energy to part the interface into two relaxed slabs, with the film still strained.", "shortest_distance_across_A": "The shortest distance between an atom of the substrate and one of the film.", "contact_potential_eV": "The film's work function less the substrate's, on the bare faces that join.", "standard_errors": "Rough allowances for tied endings, a field in a slab, charge in r²SCAN's bands or a semimetal's gap on the k-mesh. They aren't statistical, and leave out the method's own error."}, "search": ["the learned potential PET-MAD, with D3's dispersion, relaxed 96 placings of 6 pairs of endings, and has a work of separation of 1.79 J/m² for this one", "MoTe₂ ends, before relaxing and in one cell of its face, in Te, Te at 0.6 Å, Mo₂ at 2.1 Å", "Zr₂Se ends, before relaxing and in one cell of its face, in ZrSe, Zr₂ at 0.7 Å, ZrSe at 1.4 Å, Se at 2.3 Å"], "other_endings": ["in the same DFT with MoTe₂ ending in another arrangement of the same planes, which ranks 0.00 J/m² behind: contact potential −0.90 eV and work of separation 1.54 J/m² (its joined cell's furthest atom, of Te, moved 0.70 Å)", "in the same DFT with MoTe₂ ending in another arrangement of the same planes and Zr₂Se ending in Se, Zr at 0.6 Å, Zr₂Se at 1.1 Å, Zr at 2.0 Å, which ranks 0.53 J/m² behind: contact potential −1.01 eV and work of separation 1.02 J/m² (its joined cell's furthest atom, of Te, moved 1.16 Å)", "another pair of endings ties with the first, in this ranking or in the potential's alone, so its values could have come first"], "bonding": "shortest distance across 2.91 Å (Zr–Te, the film's atom first); contacts within 1.17 times their covalent radii and 0.7 Å of both atoms' shortest: Zr–Te 18.1 per nm² at 2.91–3.12 Å", "structure": {"cell_A": [[3.497, 0.0, 0.0], [0.0, 12.662, 0.0], [0.0, 0.0, 43.2]], "symbols": "Te Te Mo Mo Te Te Te Te Mo Mo Te Te Te Te Mo Mo Te Te Te Te Mo Mo Te Te Se Zr Zr Se Zr Zr Zr Zr Se Zr Zr Se Zr Se Zr Zr Se Zr Se Zr Zr Se Zr Zr Zr Zr Se Zr Zr Se Zr Se Zr Zr Se Zr", "substrate_atoms": 24, "positions_from_the_learned_potential_A": [[0.88, 5.04, 7.61], [2.63, 1.9, 8.18], [2.63, 4.38, 9.56], [0.87, 0.33, 9.76], [0.88, 2.8, 11.11], [2.62, 6.0, 11.71], [2.63, 3.54, 14.7], [0.88, 6.58, 15.25], [0.88, 4.1, 16.69], [2.63, 1.87, 16.76], [2.63, 5.64, 18.23], [0.88, 2.35, 18.96], [0.88, 11.37, 7.61], [2.63, 8.23, 8.18], [2.63, 10.71, 9.56], [0.87, 6.66, 9.76], [0.88, 9.13, 11.11], [2.62, 12.33, 11.71], [2.63, 9.62, 14.5], [0.88, 0.41, 15.08], [0.88, 10.44, 16.36], [2.63, 8.1, 16.77], [2.63, 12.03, 17.7], [0.88, 9.08, 18.72], [0.87, 2.55, 35.59], [0.87, 5.14, 34.84], [2.61, 10.09, 34.43], [0.87, 7.96, 34.55], [0.87, 0.1, 34.39], [2.62, 2.98, 33.52], [2.62, 6.71, 32.81], [0.87, 9.55, 32.0], [0.87, 1.6, 31.93], [2.62, 12.17, 31.94], [0.87, 4.4, 31.36], [0.87, 7.12, 30.74], [2.62, 2.24, 29.94], [2.62, 10.12, 29.87], [0.87, 12.12, 29.23], [2.62, 5.79, 29.14], [0.87, 3.79, 28.49], [0.87, 8.56, 28.43], [2.62, 0.79, 27.6], [2.62, 10.72, 26.97], [0.87, 5.81, 26.45], [2.62, 7.91, 26.42], [2.62, 3.22, 26.4], [0.87, 0.38, 25.58], [0.87, 9.27, 24.83], [2.62, 6.36, 23.94], [2.62, 1.71, 23.9], [0.87, 3.8, 23.73], [2.62, 11.57, 23.54], [2.62, 8.81, 22.8], [0.87, 1.21, 21.82], [0.88, 5.88, 21.78], [2.62, 4.01, 20.84], [0.87, 10.22, 21.38], [2.62, 12.15, 20.75], [2.63, 7.52, 20.44]], "relaxed_positions_A": [[0.88, 5.04, 7.61], [2.63, 1.9, 8.18], [2.63, 4.38, 9.56], [0.87, 0.33, 9.76], [0.88, 2.8, 11.11], [2.62, 6.0, 11.71], [2.62, 3.51, 14.78], [0.87, 6.53, 15.34], [0.87, 4.05, 16.78], [2.62, 1.83, 16.82], [2.62, 5.58, 18.33], [0.87, 2.35, 19.0], [0.88, 11.37, 7.61], [2.63, 8.23, 8.18], [2.63, 10.71, 9.56], [0.87, 6.66, 9.76], [0.88, 9.13, 11.11], [2.62, 12.33, 11.71], [2.62, 9.59, 14.57], [0.87, 0.36, 15.15], [0.87, 10.41, 16.45], [2.62, 8.08, 16.8], [2.62, 11.99, 17.79], [0.87, 9.0, 18.76], [0.87, 2.58, 35.71], [0.87, 5.17, 34.96], [2.61, 10.12, 34.54], [0.87, 7.99, 34.67], [0.87, 0.13, 34.51], [2.62, 3.01, 33.64], [2.62, 6.74, 32.92], [0.87, 9.58, 32.11], [0.88, 1.63, 32.05], [2.62, 12.2, 32.06], [0.87, 4.43, 31.48], [0.87, 7.15, 30.86], [2.62, 2.27, 30.05], [2.62, 10.15, 29.99], [0.87, 12.15, 29.35], [2.62, 5.81, 29.26], [0.88, 3.82, 28.61], [0.88, 8.59, 28.55], [2.62, 0.81, 27.71], [2.62, 10.75, 27.08], [0.87, 5.84, 26.57], [2.62, 7.93, 26.54], [2.62, 3.25, 26.51], [0.87, 0.4, 25.69], [0.87, 9.26, 24.92], [2.62, 6.39, 24.06], [2.62, 1.73, 24.02], [0.87, 3.8, 23.86], [2.62, 11.6, 23.63], [2.62, 8.82, 22.9], [0.87, 1.26, 21.91], [0.87, 5.88, 21.93], [2.62, 3.99, 21.0], [0.87, 10.22, 21.4], [2.62, 12.17, 20.87], [2.62, 7.48, 20.54]], "largest_force_eV_per_A": 0.076}, "notes_on_the_results": {"warnings": ["MoTe₂ has few states at its Fermi level, which its faces, strain or doping can therefore move, and it's calculated without spin–orbit coupling."]}, "run_times": ["structure search with the learned potential PET-MAD and D3 (60 atoms): 234 s on 16 vCPUs (AMD EPYC).", "r²SCAN+rVV10 relaxation of a slab in our DFT code, 7 runs (24 to 60 atoms): 45 to 243 s each on 16 vCPUs (AMD EPYC, Intel Xeon).", "r²SCAN+rVV10 single point of a slab in our DFT code, 3 runs (60 atoms): 150 to 437 s each on 60 vCPUs (AMD EPYC).", "r²SCAN+rVV10 single point of a slab in our DFT code, 4 runs (24 to 36 atoms): 51 to 308 s each on 16 vCPUs (AMD EPYC, Intel Xeon)."]}